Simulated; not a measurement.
{"property": "the formation energy and dipole of a step, from a vicinal face", "crystal": "fcc Ir", "terrace": "(111)", "step": "the A step (close-packed, with a square microfacet)", "vicinal_face": "(112)", "PBEsol_sizes_ang": {"terraces' width": 6.26, "step's period": 2.71, "step's height": 2.21}, "series": ["The A step (close-packed, with a square microfacet) on Ir(111), by the terraces' width", "The A step (close-packed, with a square microfacet) between (111) terraces, on the (112) faces of fcc crystals, by the crystal"], "method": "Plane-wave PAW DFT in VASP 6.6.1, in r²SCAN+rVV10, PBEsol, RPBE and LDA, with the dataset Ir (made for PBE), a cutoff of 400 eV and 0.3 eV of first-order Methfessel–Paxton smearing, from which the energies are extrapolated to none. In rVV10, b is 11.95. PBEsol relaxed the atoms, keeping their symmetry, until no force passed 0.007 eV/Å, with rough real-space projectors and 48 k-points in the whole zone. Each method's energy is a single point on that structure, stretched to the method's own bulk lattice, on 216 k-points in PBEsol and as dense a mesh in the others. Each slab's energy includes a small correction for the truncation of its Ewald sum. The runs have no spin. There is no spin–orbit, zero-point or thermal term. No reconstruction was tried, though some real faces and edges have one.", "definitions": "A vicinal face is a regular staircase of terraces and steps, each one layer high. The step's energy is the face's energy less that of its terraces, for each period or length of step, so it includes the steps' interaction at this spacing. The terraces' part is read from a straight line through the energies of relaxed flat slabs of 4 to 12 layers, whose single points have 1681 k-points, at as many Ir atoms for the area projected on the terrace. That fit, and the mean that gives the terrace's work function, weight the thicker slabs more. The dipole is the fall in the work function from the flat terrace's, times the face's area for each period of step and the vacuum's permittivity, and is positive with its positive end outward. Each slab was cut from the bulk crystal with a centre of inversion, so that its two faces are alike, and no atom is held. Lengths are in Å, and atoms are listed from the outermost in. Neighbours are those within 3.25 Å as cut. An atom's move and the mean change in its distances to them are from the slab as cut. Its d centre is the mean energy of its filled d states, relative to the Fermi level.", "known_errors": "This method missed our check against 13 measured step energies, some of which are free energies at high temperature. r²SCAN+rVV10's median error was 17% (PBEsol 11%, LDA 14%, RPBE 41%), within our mark of 20%, but only 61% of clearly different pairs came in the right order, where we asked for 80%. Its eight values on Cu, Ag, Pt and Pb were all within 20%, and two on TiN(100) within 31%. On Nb(110) it was five times the measured value, whose surface probably held oxygen. Its dipoles were 28% under the measured one on Cu(111), and 76% under on Pt(111). In PBEsol tests, steps' energies on Cu(111), Cu(100), Ru(0001), Mo(110) and Ir(111) stayed within ±1.5% in slabs 16 to 24 Å thick. Al's were up to 17% higher at 18 Å than at 24 Å with a denser k-mesh and wider smearing, and their dipoles were up to 3.5 times as large, or of the other sign. From 24 to 36 Å, four of Al's then stayed within ±3%, though their dipoles still moved by 10 to 28%. One on Ir(110) varied by ±9% from 18 to 30 Å, one on Pb(100) by ±10% from 18 to 24 Å, and one on Pb(111) by ±13% from 18 to 36 Å. On wide terraces of Cu and Ag, a k-mesh 1.7 times as dense each way moved them by 1 to 3%. Relaxing in each method moved those on Cu, Ru, Mo and TiN(100) by at most 0.5%. None of 13 steps found a lower structure when shaken in a cell twice as long.", "step_energy_meV_per_period": {"r²SCAN+rVV10": 742, "PBEsol": 738, "RPBE": 609, "LDA": 760}, "step_energy_meV_per_ang": {"r²SCAN+rVV10": 272.8, "PBEsol": 272.2, "RPBE": 221.5, "LDA": 280.9}, "agreement": "The methods agree on its sign, and their range is 21% of their mean.", "changes_in_PBEsol's_energy_per_period_in_numerical_checks": {"a slab about 13 Å thick in place of 18": "-5 meV (1%)", "a k-mesh about 1.25 times as coarse each way": "-3 meV (0%)", "the two flat slabs of the nearest thicknesses in place of the line through all": "+1 meV (0%)"}, "trial_with_spin": "In r²SCAN+rVV10, on the relaxation's k-mesh and begun with 1 μB on each transition-metal atom, the thinner slab kept no moment over 0.05 μB.", "vicinal_face's_surface_energy_J_per_m2": {"r²SCAN+rVV10": 3.372, "PBEsol": 3.172, "RPBE": 2.475, "LDA": 3.324}, "vicinal_face's_work_function_eV": {"r²SCAN+rVV10": 5.38, "PBEsol": 5.39, "RPBE": 5.12, "LDA": 5.62}, "step_dipole_debye_per_period": {"r²SCAN+rVV10": 0.119, "PBEsol": 0.118, "RPBE": 0.114, "LDA": 0.112}, "change_in_PBEsol's_dipole_on_the_thinner_slab": "+0.009 debye (8%)", "in_PBEsol": {"missing_neighbours_per_period_beyond_the_terraces'": 2.0, "estimate_from_the_terrace's_energy_and_square_roots_of_neighbour_counts_meV_per_period": 792, "fall_in_the_step's_energy_by_relaxation_meV_per_period": 152, "slab": {"face": "(112)", "atoms": {"Ir": 22}, "thickness_in_the_terrace's_layers": 8.2, "cell_ang": [[2.712, 0.0, 0.0], [0.0, 6.643, 0.0], [0.0, 0.0, 28.4]], "upper_face's_atoms_that_lack_neighbours": ["Ir at 2.03 3.22 22.26; 7 neighbours; moved by +0.00 -0.10 -0.16; bonds -2.3%; d centre -2.85 eV", "Ir at 0.68 1.09 21.55; 9 neighbours; moved by +0.00 -0.01 -0.09; bonds -1.5%; d centre -3.36 eV", "Ir at 2.03 5.54 20.91; 10 neighbours; moved by +0.00 +0.00 +0.05; bonds +0.0%; d centre -3.30 eV"]}}, "terrace's_surface_energy_J_per_m2": {"r²SCAN+rVV10": 2.881, "PBEsol": 2.668, "RPBE": 2.066, "LDA": 2.805}, "terrace's_work_function_eV": {"r²SCAN+rVV10": 5.63, "PBEsol": 5.63, "RPBE": 5.35, "LDA": 5.86}, "bulk_lattices_ang": {"r²SCAN+rVV10": {"a": 3.848}, "PBEsol": {"a": 3.835}, "RPBE": {"a": 3.888}, "LDA": {"a": 3.826}}, "run_times": ["r²SCAN+rVV10 fit of a bulk lattice, in VASP (1 atoms): 113 s on 16 vCPUs (AMD EPYC).", "PBEsol fit of a bulk lattice, in VASP (1 atoms): 34 s on 16 vCPUs (AMD EPYC).", "RPBE fit of a bulk lattice, in VASP (1 atoms): 33 s on 16 vCPUs (AMD EPYC).", "LDA fit of a bulk lattice, in VASP (1 atoms): 56 s on 16 vCPUs (AMD EPYC).", "PBEsol relaxation of a slab, in VASP, 11 runs (4 to 22 atoms): 45 to 517 s each on 16 vCPUs (AMD EPYC, Intel Xeon).", "r²SCAN+rVV10 single point of a slab, in VASP, 11 runs (4 to 22 atoms): 92 to 1,598 s each on 16 vCPUs (AMD EPYC, Intel Xeon).", "PBEsol single point of a slab, in VASP, 16 runs (4 to 22 atoms): 43 to 794 s each on 16 vCPUs (AMD EPYC, Intel Xeon).", "RPBE single point of a slab, in VASP, 11 runs (4 to 22 atoms): 36 to 653 s each on 16 vCPUs (AMD EPYC, Intel Xeon).", "LDA single point of a slab, in VASP, 16 runs (4 to 22 atoms): 27 to 483 s each on 16 vCPUs (AMD EPYC, Intel Xeon)."]}